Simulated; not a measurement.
{"formula": "Ti3VGa2", "space_group": "P-3m1", "property": "electric field gradients and quadrupole couplings", "method": {"name": "r²SCAN", "program": "dft", "known_error": "In our tests on 74 crystals, none a known magnet or with a U, 83 quadrupole couplings lay typically 10% from the measured ones, but small ones can be far off, and in four salts with nearly degenerate d orbitals Fe's Mössbauer splittings were mostly 1.6 to 3 times too large."}, "notes": ["The gradients are for atoms at rest. Vzz is the tensor's principal value of largest size. A coupling is the size of eQVzz/h, for the isotope's tabulated quadrupole moment Q (Stone, IAEA, INDC(NDS)-0833, 2021). A site's number counts its element's sites in the structure's order.", "The gradients are those of the magnetic state, whose order, uneven filling of the orbitals or slight distortion can give a site a gradient or an asymmetry that the structure's symmetry forbids. Where it makes a site's atoms differ, the largest is given. An NQR line leaves out the hyperfine field of that order, which would split it.", "The remaining notes are on the crystal's structure and ground state.", "r²SCAN can give a metal moments that are too large, or that the real one lacks, and can choose the wrong order."], "caution": "Some of these results are doubtful; see the notes after them.", "values": {"sites": {"Ti1": {"Vzz_1e21_V_per_m2": -2.04, "asymmetry": 0.0, "isotope": "49Ti", "quadrupole_coupling_size_MHz": 12.2, "highest_NQR_line_MHz": 2.61}, "Ti2": {"Vzz_1e21_V_per_m2": 2.56, "asymmetry": 0.0, "isotope": "49Ti", "quadrupole_coupling_size_MHz": 15.3, "highest_NQR_line_MHz": 3.28}, "V": {"Vzz_1e21_V_per_m2": -0.58, "asymmetry": 0.0, "isotope": "51V", "quadrupole_coupling_size_MHz": 0.734, "highest_NQR_line_MHz": 0.157}, "Ga": {"Vzz_1e21_V_per_m2": 1.81, "asymmetry": 0.0, "Vzz_axis": "along c (towards a neighbouring Ti)", "isotope": "69Ga", "quadrupole_coupling_size_MHz": 7.48, "highest_NQR_line_MHz": 3.74}}}, "structure": {"cell": {"a": 4.464, "c": 5.398}, "sites": [["Ti", "1a", 0, 0, 0], ["Ti", "2d", "1/3", "2/3", 0.2794], ["V", "1b", 0, 0, 0.5], ["Ga", "2d", "1/3", "2/3", 0.7683]], "relaxed_in": "r²SCAN", "starting_structure": "a guess, made by putting other elements into another crystal's structure, and relaxing or resizing it with learned potentials"}, "ground_state": {"method": "r²SCAN", "program": "dft", "energy_above_hull_meV_per_atom": 0, "magnetic_order": "ferromagnetic"}, "notes_on_the_results": {"notes": ["By Löwdin's projections, Ga's p orbital along the axis of Vzz holds 0.91 electrons, and the two across it 0.97 each on average. These counts move charge from anions to cations, so they compare only between sites with like neighbours, and to about 0.03 electron. In our tests an imbalance of under 0.2 electron followed the gradient poorly.", "At Ti1, Ti2 and V, a coarser mesh of k-points may change the gradient by up to a quarter, or by 0.04 × 10²¹ V/m² where it is small.", "The remaining notes are on the crystal's structure and ground state.", "Learned potentials relaxed some other structures of this formula and put them higher, and DFT didn't calculate them, so one may still be lower."]}, "run_times": {"this_property": ["r²SCAN single point with electric field gradients, 2 runs (6 atoms, spin-polarised): 34 s (2,304 k-points) and 48 s (4,500 k-points) on 16 vCPUs (AMD EPYC).", "r²SCAN single point (6 atoms, 1,152 k-points, spin-polarised): 74 s on 4 vCPUs (AMD EPYC).", "Together these used 27 vCPU-minutes."]}}